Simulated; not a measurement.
{"material": "amorphous SiO₂/largely crystalline HfO₂ with an oxide layer of 75% Ti and 25% Yb", "family": "dipole layers between amorphous silica and largely crystalline hafnia", "design": {"dopant": "Ti", "codopant": "Yb", "share": 25}, "added_cations_1e14_per_cm2": {"Ti": 5.44, "Yb": 1.81}, "method": "Learned potentials made this structure. NEP89 quenched the two films, and PET-MAD relaxed them, and then, with every mass set to 25 u, melted the middle of the stack at 5000 K, held it at 3200 K for 4.5 ps, cooled it to 1400 K in 9 ps and then to 100 K, and relaxed it. r²SCAN in VASP at 420 eV (PAW, Γ point, dipole correction) then relaxed it for up to 12 steps, towards 0.12 eV/Å. Atoms tagged 0 stayed where the potentials put them, and those tagged 2 moved as one body. A threshold shift is the vacuum step of a blank, which is the same stack with a layer of HfO₂, less this stack's. The learned potential is poor for open 4f shells, so it melted Lu in place of Yb, and only the DFT relaxation tells the two apart. There Yb is trivalent, with its 4f electrons held in the core, so their levels are left out of the gap. Our DFT code has no PAW file of Eu, Gd or Yb with 4f in the core, so VASP calculated these cells. The undoped ones are our DFT code's.", "check_against_measurements": "This method missed its check: for six elements, differences between mean shifts were 0.32 V off, where 0.25 was allowed and predicting no change gives 0.44. That supports a large change's direction, and not its size. The other quantities are unchecked. Measured with Ti alone, in other stacks: about +0.25 V for 1 nm of its oxide (Maeng et al., Applied Physics Letters 96, 082905, 2010). No measured shift was compared for Yb.", "limits": "There is no silicon channel, gate metal or fixed charge, and the layer was put at the interface by hand. The potentials have no explicit long-range electrostatics. PET-MAD's energies favour large dipoles more than r²SCAN's do, so it probably exaggerates differences between layers. The slab's free faces can set its gap. The melt's height is fixed by an assumed volume for each oxide, which the added thickness mostly repeats.", "note": "This is one small glass. Its step scatters from glass to glass by 0.6 to 1.2 V, depending on the layer, so only the mean of many is a prediction. A state's shares are of its weight inside VASP's PAW spheres, and another division would give other shares.", "zero_of_the_shifts": "The blank only adds HfO₂ to HfO₂, which should shift nothing, yet its vacuum step lies 0.26 ± 0.05 V from that of the stack with no layer, for an unknown cause. So the zero of these shifts is unsure by about that much, and those from the blank were mostly more negative than the measured ones. This layer's mean shift is negative from the blank and positive from the stack with no layer, so the calculation doesn't show which way it moves a threshold.", "threshold_shift_of_all_cells_V": {"mean": -0.087, "standard_error": 0.07, "cells": 126, "mean_from_the_stack_with_no_layer": 0.182}, "r2SCAN": {"vacuum_step_hafnia_less_silica_eV": -0.175, "slab_gap_eV": 3.306, "highest_filled_state_shares": {"Si": 0.0, "O": 0.92, "Hf": 0.06, "Ti": 0.0, "Yb": 0.02}, "lowest_empty_state_shares": {"Si": 0.01, "O": 0.09, "Hf": 0.02, "Ti": 0.89, "Yb": 0.0}, "threshold_shift_V": -1.846, "largest_force_left_eV_per_angstrom": 0.08, "dopants": {"Ti": {"effective_coordination_number": 3.81, "oxygen_bond_angstrom": 1.837, "share_of_its_oxygens_on_Si": 0.41, "share_of_its_oxygens_on_Hf": 0.45}, "Yb": {"effective_coordination_number": 5.81, "oxygen_bond_angstrom": 2.204, "share_of_its_oxygens_on_Si": 0.38, "share_of_its_oxygens_on_Hf": 0.69}}, "Si_O_Si_bridges": 39, "oxygens_on_one_Si": 17, "O_O_bonds": 0}, "structure_from_the_learned_potentials": {"cell_angstrom": [10.5, 10.5, 29.0], "elements": "Si O O Si O O Si O O O O O O O O O O O Si Si O Si O O O O Si Si O O Si O O Si Si O Si O Si Si O O O O Si Si O O O O O O O Si Si O O O Si Si Si O O Si O O O Si O O O Si O Hf Hf O Hf O O O Hf O O Hf O O O O O O Hf Hf Hf O O O O Hf O Hf Hf O O Hf Hf O O Hf O Hf Hf O Hf O Hf O Hf O O O O O Hf O O Hf O O O Hf O O O O O O O O O O O Hf O Hf O Ti O Yb O O O Ti Yb O O O Ti O O O Ti O Ti O O Ti O", "tags": "11011001011100100110111101100100010001010000011110010010001101101000101011122212211221222112121122221112122112222112111122112212112121122122111211111111111111111111111", "positions_angstrom": [[3.587, 1.793, 15.481], [3.442, 6.866, 9.819], [6.627, 9.704, 5.535], [8.892, 2.253, 11.628], [6.774, 5.728, 12.141], [6.718, 4.893, 7.729], [4.509, 2.993, 8.442], [5.837, 3.022, 9.334], [7.6, 8.615, 7.827], [4.061, 1.579, 13.864], [4.805, 7.923, 11.873], [6.049, 2.886, 13.164], [5.556, 5.339, 5.392], [1.045, 4.351, 6.052], [3.976, 9.568, 9.897], [8.348, 3.036, 8.392], [1.243, 9.675, 5.666], [7.872, 4.781, 10.113], [0.521, 6.546, 16.139], [0.204, 8.68, 6.442], [1.623, 0.137, 12.578], [7.366, 0.46, 11.356], [1.996, 1.649, 15.298], [8.239, 7.346, 10.253], [4.457, 6.346, 7.511], [7.584, 1.956, 10.684], [4.478, 8.02, 10.316], [7.862, 9.688, 6.612], [9.864, 2.401, 6.355], [2.394, 8.065, 12.989], [4.021, 10.445, 8.551], [7.293, 3.114, 5.944], [2.915, 6.08, 5.418], [0.97, 2.269, 9.815], [3.371, 5.82, 8.574], [4.822, 3.277, 6.862], [7.117, 3.914, 8.972], [0.634, 0.723, 9.26], [1.555, 5.878, 6.308], [8.077, 6.004, 11.176], [3.652, 4.265, 8.991], [3.831, 10.454, 5.431], [1.917, 5.953, 7.889], [3.85, 1.557, 8.641], [6.113, 4.17, 6.39], [5.678, 1.349, 13.534], [7.406, 9.81, 10.234], [9.352, 5.964, 12.262], [5.986, 0.436, 12.207], [1.891, 1.73, 6.284], [5.171, 9.845, 7.57], [2.248, 2.29, 10.722], [8.015, 0.734, 7.1], [0.844, 2.901, 6.788], [1.337, 9.114, 12.306], [9.223, 9.119, 5.934], [2.683, 10.059, 7.716], [0.941, 3.118, 8.402], [0.995, 9.698, 9.248], [7.309, 8.396, 9.428], [2.395, 0.167, 6.229], [10.381, 8.639, 12.768], [2.358, 9.192, 17.978], [8.362, 2.306, 6.921], [1.32, 8.92, 10.567], [4.749, 7.971, 5.512], [0.517, 7.113, 6.05], [4.431, 6.442, 5.897], [5.83, 7.785, 9.485], [0.293, 8.938, 8.049], [10.206, 2.633, 10.794], [5.069, 9.499, 5.971], [6.788, 7.622, 16.12], [6.645, 2.31, 19.549], [8.955, 0.403, 18.026], [3.578, 9.184, 21.789], [4.695, 7.436, 22.078], [6.06, 0.433, 23.55], [10.201, 7.394, 20.02], [3.576, 5.689, 21.79], [4.693, 0.434, 22.075], [8.283, 2.405, 18.231], [7.455, 7.558, 19.268], [7.358, 9.178, 23.179], [3.578, 2.187, 21.788], [5.1, 5.731, 17.574], [8.828, 5.682, 21.79], [6.104, 2.179, 21.592], [8.503, 0.428, 23.6], [3.965, 3.253, 16.057], [0.015, 2.015, 15.807], [2.11, 9.183, 23.182], [3.353, 7.428, 18.106], [3.254, 3.936, 23.602], [9.788, 7.621, 15.726], [9.835, 3.687, 16.648], [8.502, 3.927, 23.599], [4.692, 3.937, 22.076], [8.507, 7.43, 23.606], [7.355, 2.178, 23.176], [6.233, 9.232, 19.431], [9.889, 9.054, 18.073], [0.371, 1.342, 17.731], [2.107, 2.185, 23.178], [0.917, 5.859, 19.485], [0.811, 3.935, 23.552], [8.829, 9.178, 21.789], [0.928, 9.166, 19.457], [2.031, 6.973, 16.474], [9.947, 7.43, 22.081], [9.943, 3.93, 22.076], [0.858, 9.173, 21.598], [7.358, 5.679, 23.179], [10.069, 0.435, 19.95], [5.848, 9.693, 15.998], [3.259, 7.437, 23.608], [0.994, 1.957, 19.507], [8.643, 3.514, 12.644], [7.424, 9.545, 17.443], [4.93, 0.266, 20.004], [6.106, 9.176, 21.594], [6.066, 7.43, 23.552], [4.008, 3.839, 18.021], [2.634, 5.332, 18.524], [6.061, 3.933, 23.55], [2.107, 5.685, 23.182], [2.088, 0.345, 19.904], [0.854, 2.178, 21.594], [4.995, 4.113, 19.876], [8.498, 7.655, 17.467], [6.105, 5.68, 21.594], [7.756, 5.604, 17.634], [0.855, 5.679, 21.596], [10.399, 3.972, 19.619], [7.441, 0.401, 19.548], [3.253, 0.436, 23.6], [8.827, 2.178, 21.786], [4.917, 7.375, 19.857], [0.816, 7.43, 23.557], [0.812, 0.435, 23.551], [2.66, 2.511, 18.571], [6.339, 5.779, 19.406], [4.693, 8.933, 14.582], [9.943, 0.429, 22.076], [8.746, 0.721, 12.267], [6.055, 6.0, 15.89], [7.584, 4.184, 19.721], [3.612, 0.452, 18.398], [5.33, 2.23, 18.14], [0.311, 5.652, 14.751], [4.784, 6.254, 14.636], [8.941, 4.15, 18.14], [2.039, 2.127, 12.844], [4.92, 9.012, 17.81], [4.235, 0.552, 16.298], [7.854, 8.01, 13.608], [4.099, 7.665, 13.541], [9.096, 0.754, 16.023], [2.167, 7.478, 19.713], [6.406, 0.696, 14.794], [7.067, 4.333, 13.28], [10.354, 6.102, 17.639], [0.064, 4.511, 13.26], [0.161, 2.744, 13.872], [7.214, 4.884, 14.966], [9.389, 7.471, 13.729], [1.561, 4.368, 12.519]]}, "structure_after_r2SCAN": {"cell_angstrom": [10.5, 10.5, 29.0], "elements": "Si O O Si O O Si O O O O O O O O O O O Si Si O Si O O O O Si Si O O Si O O Si Si O Si O Si Si O O O O Si Si O O O O O O O Si Si O O O Si Si Si O O Si O O O Si O O O Si O Hf Hf O Hf O O O Hf O O Hf O O O O O O Hf Hf Hf O O O O Hf O Hf Hf O O Hf Hf O O Hf O Hf Hf O Hf O Hf O Hf O O O O O Hf O O Hf O O O Hf O O O O O O O O O O O Hf O Hf O Ti O Yb O O O Ti Yb O O O Ti O O O Ti O Ti O O Ti O", "tags": "11011001011100100110111101100100010001010000011110010010001101101000101011122212211221222112121122221112122112222112111122112212112121122122111211111111111111111111111", "positions_angstrom": [[3.322, 1.975, 15.297], [3.42, 6.866, 9.812], [6.627, 9.704, 5.535], [8.823, 2.296, 11.672], [6.624, 5.822, 11.962], [6.718, 4.893, 7.729], [4.509, 2.993, 8.442], [5.833, 3.031, 9.33], [7.6, 8.615, 7.827], [3.813, 1.737, 13.687], [4.639, 7.97, 11.896], [5.841, 2.986, 12.985], [5.556, 5.339, 5.392], [1.045, 4.351, 6.052], [3.935, 9.578, 9.89], [8.348, 3.036, 8.392], [1.243, 9.675, 5.666], [7.887, 4.824, 10.055], [0.218, 6.754, 15.974], [0.204, 8.68, 6.442], [1.481, 0.183, 12.499], [7.253, 0.543, 11.31], [1.726, 1.819, 15.134], [8.224, 7.401, 10.176], [4.457, 6.346, 7.511], [7.598, 2.001, 10.611], [4.422, 8.038, 10.328], [7.862, 9.688, 6.612], [9.864, 2.401, 6.355], [2.104, 8.04, 12.933], [4.021, 10.445, 8.551], [7.293, 3.114, 5.944], [2.915, 6.08, 5.418], [0.938, 2.27, 9.805], [3.371, 5.82, 8.574], [4.822, 3.277, 6.862], [7.117, 3.914, 8.972], [0.614, 0.741, 9.218], [1.555, 5.878, 6.308], [7.986, 6.075, 11.088], [3.652, 4.265, 8.991], [3.831, 10.454, 5.431], [1.917, 5.953, 7.889], [3.85, 1.557, 8.641], [6.113, 4.17, 6.39], [5.422, 1.458, 13.344], [7.348, 9.879, 10.198], [9.22, 6.069, 12.194], [5.786, 0.57, 12.01], [1.891, 1.73, 6.284], [5.171, 9.845, 7.57], [2.24, 2.326, 10.67], [8.015, 0.734, 7.1], [0.844, 2.901, 6.788], [1.153, 9.165, 12.234], [9.223, 9.119, 5.934], [2.683, 10.059, 7.716], [0.941, 3.118, 8.402], [0.994, 9.724, 9.22], [7.263, 8.455, 9.419], [2.395, 0.167, 6.229], [10.134, 8.794, 12.575], [1.982, 9.406, 17.804], [8.362, 2.306, 6.921], [1.282, 8.931, 10.53], [4.749, 7.971, 5.512], [0.517, 7.113, 6.05], [4.431, 6.442, 5.897], [5.793, 7.824, 9.521], [0.293, 8.938, 8.049], [10.202, 2.558, 10.861], [5.069, 9.499, 5.971], [6.497, 7.769, 15.93], [6.223, 2.499, 19.335], [8.554, 0.595, 17.798], [3.109, 9.393, 21.54], [4.226, 7.644, 21.829], [5.591, 0.641, 23.302], [9.744, 7.587, 19.761], [3.107, 5.898, 21.541], [4.224, 0.643, 21.827], [7.846, 2.581, 17.998], [7.008, 7.742, 19.038], [6.89, 9.387, 22.93], [3.109, 2.395, 21.539], [4.751, 5.903, 17.4], [8.359, 5.89, 21.541], [5.635, 2.387, 21.343], [8.034, 0.637, 23.352], [3.656, 3.45, 15.853], [-0.293, 2.156, 15.648], [1.641, 9.391, 22.934], [2.971, 7.651, 17.95], [2.785, 4.145, 23.353], [9.476, 7.801, 15.535], [9.522, 3.822, 16.478], [8.034, 4.136, 23.351], [4.223, 4.146, 21.827], [8.038, 7.639, 23.358], [6.886, 2.386, 22.928], [5.826, 9.442, 19.226], [9.513, 9.266, 17.847], [0.011, 1.452, 17.528], [1.638, 2.393, 22.929], [0.514, 6.077, 19.277], [0.342, 4.144, 23.303], [8.36, 9.387, 21.54], [0.524, 9.393, 19.237], [1.725, 7.202, 16.282], [9.478, 7.639, 21.832], [9.474, 4.138, 21.828], [0.389, 9.382, 21.35], [6.889, 5.888, 22.93], [9.637, 0.658, 19.715], [5.506, 9.821, 15.844], [2.79, 7.646, 23.36], [0.579, 2.166, 19.288], [8.457, 3.656, 12.519], [7.07, 9.712, 17.243], [4.512, 0.471, 19.767], [5.637, 9.385, 21.346], [5.597, 7.639, 23.303], [3.59, 4.063, 17.816], [2.24, 5.562, 18.33], [5.592, 4.142, 23.301], [1.638, 5.894, 22.933], [1.665, 0.579, 19.692], [0.385, 2.387, 21.345], [4.544, 4.329, 19.66], [8.161, 7.833, 17.321], [5.636, 5.889, 21.345], [7.395, 5.783, 17.413], [0.386, 5.887, 21.347], [9.978, 4.171, 19.389], [7.021, 0.6, 19.309], [2.784, 0.645, 23.352], [8.358, 2.386, 21.537], [4.473, 7.567, 19.639], [0.347, 7.638, 23.308], [0.343, 0.643, 23.302], [2.219, 2.746, 18.324], [5.918, 5.968, 19.218], [4.32, 8.98, 14.531], [9.474, 0.638, 21.828], [8.542, 0.803, 12.353], [5.834, 6.101, 15.776], [7.152, 4.368, 19.497], [3.191, 0.683, 18.179], [4.894, 2.453, 17.958], [0.059, 5.797, 14.635], [4.556, 6.247, 14.484], [8.547, 4.301, 17.937], [1.783, 2.211, 12.743], [4.547, 9.194, 17.616], [3.954, 0.735, 16.116], [7.593, 8.12, 13.344], [3.816, 7.67, 13.498], [8.725, 0.978, 15.813], [1.72, 7.697, 19.502], [6.103, 0.754, 14.598], [6.848, 4.443, 13.146], [10.01, 6.315, 17.435], [-0.146, 4.644, 13.169], [-0.121, 2.827, 13.698], [7.014, 4.99, 14.831], [9.15, 7.623, 13.566], [1.367, 4.478, 12.423]]}, "run_times": ["melt and quench of 2 cells with the learned potential PET-MAD, 64 runs (167 atoms): 2,597 to 5,814 s each on 4 vCPUs (AMD EPYC, Intel Xeon).", "r²SCAN relaxation in VASP, 128 runs (167 atoms): 1,083 to 16,173 s each on 16 vCPUs (AMD EPYC, Intel Xeon).", "HSE06 single point in VASP, 4 runs (167 atoms): 1,856 to 2,210 s each on 16 vCPUs (AMD EPYC, Intel Xeon)."]}